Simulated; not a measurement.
{"formula": "Ba2LaTaO6", "space_group": "P2_1/c", "property": "point defect", "of": {"defect": "Ho on La's site"}, "method": {"name": "HSE06 supercell at one k-point, with the atoms held where r²SCAN left them after a search in PBEsol, and corrected for its size, with the 4f electrons of Ho held in the core, as many as Ho³⁺ has", "program": "VASP 6.6.1, with our DFT code for the band gap and the permittivities, and pydefect 0.10.1 for the correction", "known_error": "This sort of defect wasn't checked systematically, but donors' levels deeper than 0.1 eV were 0.3 eV from measured ones on average, and anion vacancies' 0.5 eV; any level at which the 4f shell of Ho gains or loses an electron is missing, and so is any charge that needs one."}, "notes": ["Charges from +2 to −2 were calculated, in a supercell of 80 atoms whose images lie 12.2 Å apart. There, at one mean-value k-point, away from Γ, VASP relaxed 16 defect structures with PBEsol, and then, with r²SCAN, the best at each charge that the defect held. A relaxation stops, often at its first step in the second functional, once it is predicted to gain under 4 meV more in the first or 8 meV in the second, and that gain is counted. One that runs out of steps may have up to 50 meV left. The size correction (after Kumagai and Oba) uses a static permittivity of 31 to 47 by axis.", "The 4f electrons of Ho are held in the core, so any band edge, level or trapping that they would bring is left out.", "An electron that might trap itself beside it wasn't sought. This Ho has no valence electron left to give once the defect's charge is 0, so at +2 the further holes are on the host's atoms. Only the nearest neighbours are listed, so longer bonds may be left out.", "In such a compound of Ta, HSE06's gap may be too wide as well as too narrow, and the levels' depths err with it.", "The remaining notes are on the crystal's structure and ground state.", "In a wide-gap oxide of Ti, V, Nb, Ta, Mo or W, the gap in r²SCAN is typically 0 to 15% below the measured edge of absorption, by our tests."], "caution": "Some of these results are doubtful; see the notes after them.", "structure": {"cell": {"a": 6.165, "b": 6.097, "c": 10.537, "beta": 125.15}, "sites": [["Ba", "4e", 0.2585, 0.0067, 0.752], ["La", "2a", 0, 0, 0], ["Ta", "2d", 0.5, 0, 0.5], ["O", "4e", 0.2029, 0.0045, 0.2737], ["O", "4e", 0.3053, 0.7222, 0.0387], ["O", "4e", 0.3227, 0.2395, 0.5391]], "relaxed_in": "r²SCAN", "starting_structure": "a calculated one from the Materials Project"}, "values": {"host_band_gap_eV": 5.09, "stable_charges": null, "transition_levels": [{"charges": "+2/0", "above_valence_band_eV": null, "below_conduction_band_eV": null}]}, "ground_state": {"method": "r²SCAN", "program": "our DFT code", "energy_above_hull_meV_per_atom": 0, "magnetic_order": "none"}, "notes_on_the_results": {"notes": ["VASP then ran HSE06 on four of the defect's structures and on the perfect cell, with the atoms held. Those are the states that were stable in r²SCAN or might become so, and the hybrid hasn't tested any other charge. The valence-band top is the perfect cell's highest level, moved by r²SCAN's step from its k-point to the true top, and the gap of 5.1 eV is HSE06's by our DFT code. These values leave out spin–orbit coupling, which narrows the ground state's gap by 0.02 eV.", "The study in r²SCAN has these doubts. A hole traps itself beside it by 0.71 eV, and in the perfect crystal by 0.67 eV, so the defect hardly binds it, and the energy and levels at a charge of +1 aren't counted. Whether a charge more positive than 0 is stable isn't known, since that turns on an energy that this method can't give. The hybrid ran only on its structures, so a level beside a charge of +1 isn't settled here either.", "As the Fermi level rises through the gap, the defect's charge seems to go from +2 to 0. (+2/0) isn't settled, and came out 0.70 eV above the valence-band top and 4.40 eV below the conduction-band bottom. It takes more than one electron at once (negative U), and there the charge +1 lies 0.20 eV higher. No negative state was found to be stable in the gap (though the crossing (0/−1) lies only 0.14 eV inside the conduction band).", "Counting from the valence-band top, the study from r²SCAN's energies, in the same gap, has (+2/+1) at 0.53 eV; (+1/0) at 0.71 eV. That study's energy at a charge of +1 isn't plain r²SCAN's, whose self-interaction tends to spread a carrier. The trapped hole's energy is taken from its orbital, as calculated in the same structure without that carrier. Not all of that study's levels are settled.", "At a charge of 0, it has 6 O at 2.28 Å, where La had 6 O at 2.39 Å. At a charge of +2, it has 6 O at 2.16 to 2.53 Å, where La had 6 O at 2.39 Å, and 2 O atoms have moved 0.7 to 0.8 Å off their sites, and two O have formed a bond of 1.53 Å.", "At a charge of +2, HSE06 leaves a force of 0.9 eV/Å, net of any in the perfect cell, on an atom, so that state might gain up to some tenths of an eV by relaxing. With self-interaction taken out, the study in r²SCAN traps a hole 0.71 eV from the valence-band top, at a charge of +1. Methods can differ by half an eV or more on such a carrier, even on one structure."]}, "run_times": {"this_property": ["Our DFT code, r²SCAN single point (20 atoms, 36 k-points): 9 s on 4 vCPUs (AMD EPYC).", "Our DFT code, r²SCAN single point (20 atoms, 108 k-points): 12 s on 16 vCPUs (AMD EPYC).", "Our DFT code, HSE06 single point with band energies (20 atoms, 18 k-points, bands at 4 k-points): 1.7 min on 16 vCPUs (AMD EPYC).", "Our DFT code, r²SCAN single point with band energies (20 atoms, 75 k-points, bands at 4 k-points): 13 s on 4 vCPUs (AMD EPYC).", "Our DFT code, r²SCAN DFPT Γ-point phonons, permittivity and Born charges with their ground state (20 atoms, 36 k-points, further k-points of its own for the field's response): 80 s on 16 vCPUs (AMD EPYC).", "pydefect, finite-size charge corrections, 21 runs: 2 to 3 s each on 4 vCPUs, summing to 49 s.", "Its runs, timed or not, include those on the perfect crystal, and the semilocal search for the defect's structures."]}}